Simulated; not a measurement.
{"formula": "La2O", "space_group": "P4/mmm", "property": "electron–phonon coupling and superconductivity", "method": {"name": "Harmonic phonons and their coupling to the electrons by linear response in r²SCAN, without spin–orbit coupling, and then the isotropic Eliashberg equations, with an assumed μ* of 0.13, the conventional value (arXiv:cond-mat/9604124), which we take at the phonons' root mean square energy", "program": "dft", "known_error": "In our tests on 39 superconductors it gave 0.3 to 5.5 times the measured transition temperature, and typically 1.3 times, on 20 its λ was typically 1.5 times the value inferred from experiment, and a few metals that hardly superconduct, or don't, got transitions of up to 12 K."}, "notes": ["The mesh of phonons stands for a supercell 15 Å wide. The electrons' smearing of 0.4 eV, with which the phonons were calculated, can hide a weak charge-density wave. For the sums over the Fermi surface, the phonons and their coupling were interpolated onto a much denser mesh.", "Our own script gets the gap at 0 K, which is Δ and not 2Δ, from the isotropic transition by Mitrović's fit, the coherence length from that gap, and the penetration depth from λ and the plasma energy, as means over directions for a crystal without defects."], "caution": "Some of these results are doubtful; see the notes after them.", "values": {"electron_phonon_coupling_lambda": 1.45, "lambda_by_the_element_that_moves": {"La": 1.27, "O": 0.18}, "three_lowest_branches_share_of_lambda_percent": 61, "most_strongly_coupled_share_of_the_zone_that_gives_half_of_lambda_percent": 39, "superconducting_temperature_K": 12, "superconducting_temperature_at_other_mu_star_K": {"0.10": 13, "0.16": 10}, "superconducting_temperature_anisotropic_K": 12, "superconducting_temperature_by_mcmillans_formula_K": 11, "superconducting_temperature_by_allen_and_dynes_formula_K": 13, "superconducting_gap_meV": 2.1, "gap_spread_percent": 40, "london_penetration_depth_nm": 58, "coherence_length_nm": 20, "sommerfeld_coefficient_with_phonon_enhancement_mJ_per_K2_per_mol_of_formula_units": 18, "states_of_both_spins_at_fermi_level_per_eV_per_atom": 1.03, "plasma_energy_eV": 5.3, "root_mean_square_fermi_speed_1e6_m_per_s": 0.49, "coupling_weighted_logarithmic_mean_phonon_energy_meV": 9.7, "coupling_weighted_root_mean_square_phonon_energy_meV": 14, "lambda_times_mean_square_phonon_energy_meV2": 290, "phonon_energy_below_which_half_of_lambda_lies_meV": 9.2, "highest_phonon_energy_meV": 39}, "structure": {"cell": {"a": 3.674, "c": 5.127}, "sites": [["La", "1a", 0, 0, 0], ["La", "1d", 0.5, 0.5, 0.5], ["O", "1b", 0, 0, 0.5]], "relaxed_in": "r²SCAN", "starting_structure": "a calculated one from the Alexandria database"}, "ground_state": {"method": "r²SCAN", "program": "dft", "energy_above_hull_meV_per_atom": 40, "magnetic_order": "none"}, "notes_on_the_results": {"notes": ["The anisotropic transition temperature is from equations that let the gap vary over the Fermi surface, and follow the density of states away from the Fermi level. At a quarter of that temperature, the middle 90% of the states at the Fermi level have gaps of 1.88 to 2.80 meV, a spread of 40% of their mean.", "With an eighth of the points on the mesh for the Fermi surface, λ comes out within 1%, and the transition within 0.1 K. The full mesh's density of states is within 3% of the converged one. The phonons' own mesh wasn't refined.", "Its λ is over 1.3, and one so large is often overstated. In our test, three compounds with one got about two to four times the λ that measurements give. Spin fluctuations are left out, and if they are strong here they would lower the transition, or remove it."]}, "run_times": {"this_property": ["r²SCAN single point (3 atoms, 150 k-points): 2 s on 4 vCPUs (Intel Xeon 6975P-C).", "r²SCAN relaxation, 2 runs (3 atoms, 4 steps): 7 s (490 k-points) and 10 s (2,916 k-points) on 4 vCPUs.", "r²SCAN DFPT electron–phonon coupling with its ground state, Boltzmann resistivity and Eliashberg equations (3 atoms, 864 k-points, 32-point q-mesh, 10,976-point fine k- and q-mesh): 6.0 min on 16 vCPUs (AMD EPYC).", "Together these used 96 vCPU-minutes."]}}